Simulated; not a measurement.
{"formula": "CuGaTe2", "space_group": "I-42d", "property": "lattice thermal conductivity", "of": {"temperature_K": 600}, "method": {"name": "the phonons' Boltzmann equation with three-phonon, four-phonon and isotope scattering, and wave-like tunnelling between branches, on forces from r²SCAN+rVV10", "program": "The DFT code, phono3py 4.13 and FourPhonon 1.3, with our own scripts for the force constants", "known_error": "In our test of r²SCAN near 300 K on 44 crystals that are bonded in three dimensions, it lay typically 13% above single crystals' measured values and 50% above polycrystals', and one in ten was off by a factor of 2."}, "notes": ["The conductivity is a mean over directions, for the perfect lattice as it is at 0 K, whether or not that survives to this temperature.", "The strongest bonds set the cubic forces' share, which says little of a loosely held atom.", "The carriers' medians are weighted by the heat that each mode carries, and that of the free path needn't be the product of the other two. These medians follow whichever modes still carry the heat, so more scattering can raise them.", "Branches are counted from the lowest at each wavevector.", "The phonons' mesh has 1,210 wavevectors, and a listed mode's share of the heat is that of all its equivalent wavevectors together. The modes nearest Γ also stand for the longer waves that the mesh misses, so their shares, and those of the lowest frequencies, depend on the mesh. The four-phonon rates are sampled at random, so the lifetime and share of a mode that is scattered mostly that way can be far off.", "Tunnelling between branches is in the conductivity, and is left out of the shares of the heat and of the medians. Tunnelling isn't calculated again for any figure in grains, with one isotope or without four-phonon scattering.", "The grains' walls are taken to scatter every phonon.", "Wavevectors q are in the reciprocal axes of the conventional cell.", "The values leave out spin–orbit coupling.", "The remaining notes are on the crystal's structure and ground state.", "r²SCAN+rVV10 puts Cu's and Ag's filled d levels too high, so such a compound's gap is typically 0.6 to 1.1 eV too narrow, and can close.", "With spin–orbit coupling a gap in r²SCAN+rVV10 is usually too narrow, so it needn't be nearer the real one than the gap without."], "caution": "Some of these results are doubtful; see the notes after them.", "structure": {"cell": {"a": 6.002, "c": 11.954}, "sites": [["Cu", "4a", 0, 0, 0], ["Ga", "4b", 0, 0, 0.5], ["Te", "8d", 0.2382, 0.25, 0.125]], "relaxed_in": "r²SCAN+rVV10", "starting_structure": "a calculated one from the Materials Project"}, "values": {"conductivity_W_per_m_K": 5.6, "conductivity_by_axis_W_per_m_K": {"a": 5.6, "b": 5.6, "c": 5.6}, "isotopically_pure_conductivity_W_per_m_K": 5.6, "conductivity_in_100_nm_grains_W_per_m_K": 3.1, "lattice_thermal_diffusivity_mm2_per_s": 3.7, "isochoric_heat_capacity_MJ_per_m3_K": 1.52, "heat_carriers": {"median_free_path_nm": 89, "median_speed_km_per_s": 2.1, "median_lifetime_ps": 42, "percent_of_heat_capacity_that_carries_half_the_heat": 0.99}, "frequency_below_which_heat_is_carried_cm-1": {"50%": 33, "90%": 76}, "percent_of_heat_by_frequency_cm-1": {"0 to 20": 20, "20 to 30": 20, "30 to 40": 22, "40 to 50": 12, "50 to 60": 8, "60 to 70": 6, "70 to 80": 5, "80 to 90": 3, "90 to 100": 2, "over 100": 5}, "percent_of_heat_by_branch": {"1": 30, "2": 26, "3": 22, "4": 2, "5": 3, "6": 4, "7 to 24": 14}, "modes_that_carry_the_most_heat": [{"branch": 3, "at": "q = (1/11, 0, 0)", "equivalent_wavevectors": 4, "frequency_cm-1": 19, "speed_km_per_s": 3.7, "lifetime_ps": 160, "percent_of_heat": 4.5}, {"branch": 3, "at": "q = (1/11, 0, 1/5)", "equivalent_wavevectors": 8, "frequency_cm-1": 30, "speed_km_per_s": 3.9, "lifetime_ps": 70, "percent_of_heat": 4.0}, {"branch": 3, "at": "q = (0, 0, 1/5)", "equivalent_wavevectors": 2, "frequency_cm-1": 20, "speed_km_per_s": 3.6, "lifetime_ps": 190, "percent_of_heat": 2.9}, {"branch": 1, "at": "q = (1/11, 0, 1/5)", "equivalent_wavevectors": 8, "frequency_cm-1": 12, "speed_km_per_s": 1.6, "lifetime_ps": 260, "percent_of_heat": 2.7}, {"branch": 2, "at": "q = (1/11, 0, 0)", "equivalent_wavevectors": 4, "frequency_cm-1": 13, "speed_km_per_s": 2.4, "lifetime_ps": 190, "percent_of_heat": 2.3}, {"branch": 1, "at": "q = (1/11, 0, 0)", "equivalent_wavevectors": 4, "frequency_cm-1": 12, "speed_km_per_s": 2.4, "lifetime_ps": 190, "percent_of_heat": 2.2}, {"branch": 3, "at": "q = (1/11, 1/11, 0)", "equivalent_wavevectors": 4, "frequency_cm-1": 29, "speed_km_per_s": 3.9, "lifetime_ps": 70, "percent_of_heat": 1.9}, {"branch": 3, "at": "q = (1/11, 1/11, 1/5)", "equivalent_wavevectors": 8, "frequency_cm-1": 38, "speed_km_per_s": 4.1, "lifetime_ps": 34, "percent_of_heat": 1.9}], "heat_capacity_weighted_anharmonic_linewidth_percent_of_frequency": 3.0, "that_linewidth_without_four_phonon_scattering_percent": 1.1, "cubic_forces_at_classical_thermal_displacements_percent_of_harmonic": 30, "four_phonon_percent_of_heat_carrying_phonons_scattering": 27, "tunnelling_percent_of_conductivity": 3}, "measured": ["The measured thermal conductivity of the lattice is about 8 W/(m K), at room temperature, by laser flash (Shen et al., 2016).", "Defects scatter too, so a real sample's value tends to lie below a perfect crystal's."], "ground_state": {"method": "r²SCAN+rVV10", "program": "dft", "energy_above_hull_meV_per_atom": 0, "magnetic_order": "none"}, "notes_on_the_results": {"notes": ["The force constants were fitted to the forces in 140 randomly displaced supercells, without the long-range forces of Born charges, which couldn't be calculated.", "The conductivity would be 41% higher without four-phonon scattering, and 1% lower in the relaxation-time approximation.", "Our own correction for the longest sound waves, which phono3py's mesh samples poorly, gives 12% of the conductivity.", "A separate calculation of its harmonic spectrum, by frozen waves, found no imaginary mode at its own wavevectors.", "The remaining notes are on the crystal's structure and ground state.", "Learned potentials relaxed some other structures of this formula and put them higher, and DFT didn't calculate them, so one may still be lower."]}, "run_times": {"this_property": ["Drawing of randomly displaced supercells: 1 s on 4 vCPUs (Intel Xeon).", "r²SCAN+rVV10 single point, 116 runs: from 22 s (24 atoms, 18 k-points) to 2.0 min (40 atoms, 6 k-points) on 16 vCPUs, summing to 88 min.", "r²SCAN+rVV10 single point, 28 runs (24 atoms): from 52 s to 2.1 min (both of those: 12 k-points) on 4 vCPUs (AMD EPYC), summing to 38 min.", "r²SCAN DFPT permittivity and Born charges with their ground state (8 atoms, 200 k-points, 800-point k-mesh for the field's response in a reduced basis): 7.7 min on 16 vCPUs (Intel Xeon).", "r²SCAN DFPT permittivity and Born charges with their ground state (8 atoms, 800 k-points, 1,920-point k-mesh for the field's response in a reduced basis): 20 min on 32 vCPUs (AMD EPYC).", "phono3py and FourPhonon, phonon Boltzmann transport with three-phonon scattering and randomly sampled four-phonon processes, after a fit of force constants to given forces (8 atoms, 1,210 three-phonon q-points): 3.0 min on 16 vCPUs (AMD EPYC).", "Together these used 40 vCPU-hours."]}}